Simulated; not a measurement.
{"formula": "Sr2YMg9", "space_group": "R-3m", "property": "electric field gradients and quadrupole couplings", "method": {"name": "r²SCAN", "program": "dft", "known_error": "In our tests on 74 crystals, 83 quadrupole couplings of various elements lay typically 10% from the measured ones, and within 25% four times in five, though small ones can be far off."}, "caution": "Some of these results are doubtful; see the notes after them.", "structure": {"cell": {"a": 6.229, "c": 29.966}, "sites": [["Sr", "6c", 0, 0, 0.1402], ["Y", "3a", 0, 0, 0], ["Mg", "3b", 0, 0, 0.5], ["Mg", "6c", 0, 0, 0.3336], ["Mg", "18h", 0.166, 0.834, 0.2531]], "relaxed_in": "r²SCAN", "starting_structure": "a calculated one from the Alexandria database"}, "values": {"sites": null}, "ground_state": {"method": "r²SCAN", "program": "dft", "energy_above_hull_meV_per_atom": 50, "magnetic_order": "none"}, "notes_on_the_results": {"notes": ["The gradients are for atoms at rest. Vzz is the tensor's principal value of largest size, in 10²¹ V/m², and η its asymmetry. C_Q is the size of eQVzz/h, for ²⁵Mg, which has spin 5/2 and Q = +199 mb (Stone, IAEA, INDC(NDS)-0833, 2021). A site's number counts its element's sites in the structure's order. None is given as a value, since a gradient at Mg didn't settle.", "At Mg1, Vzz = −0.028 along c and η = 0, so ²⁵Mg has C_Q = 0.133 MHz and its highest NQR line at 0.040 MHz. A coarser mesh of k-points changes it by 90%.", "At Mg2, Vzz = −0.39 along c and η = 0, so ²⁵Mg has C_Q = 1.89 MHz and its highest NQR line at 0.568 MHz.", "The gradient at Mg3 didn't settle, since its Vzz of about +0.13 changes by 0.05 on a coarser mesh of k-points.", "Vzz at other sites: Sr −0.73, Y +1.41.", "At another element's site that isn't called unsure, a coarser mesh of k-points may change the gradient by up to a quarter, or by 0.04 × 10²¹ V/m² where it is small."]}, "run_times": {"this_property": ["r²SCAN single point with electric field gradients (12 atoms, 700 k-points): 12 s on 16 vCPUs (AMD EPYC).", "r²SCAN single point with electric field gradients (12 atoms, 256 k-points): 18 s on 4 vCPUs (Intel Xeon).", "Together these used 4.4 vCPU-minutes."]}}